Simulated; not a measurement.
{"formula": "YMgCu10", "space_group": "Pmmm", "property": "relaxed structure and formation energy", "method": {"name": "r²SCAN", "program": "dft", "known_error": "On alloys and other crystals with few anions or none in our tests, it missed measured formation enthalpies by 0.05 eV per atom and volumes by 1.5% on average. Its competing phases and elements may have used any of our builds. Put on one zero, their energies agreed within 0.13 meV per atom in nine of ten, but about one magnetic run in fifty ended in another state."}, "notes": ["A learned potential took the relaxation's first steps, and DFT finished it. No distortion of lower symmetry was looked for, except any that an order of spins or orbitals brings, so the crystal may be unstable against one.", "The hull is built from a list of measured and predicted phases of these elements, in the same method. Most of those were relaxed by a learned potential and then loosely by DFT, which in a few left the potential's cell as it was.", "In our tests the cohesive energies of 22 transition metals missed by 0.4 eV per atom on average, and a compound carries its elements' errors in proportion.", "The states at the Fermi level are averaged over about 0.1 eV.", "A label such as Cu1 counts that element's sites, in the structure's order.", "The formation energy is relative to hcp Y (ferromagnetic in r²SCAN, unlike the real metal; the moments lower that metal by about 40 meV per Y atom), hcp Mg and fcc Cu.", "Our list of phases has no other structure of this formula, so none was compared."], "values": {"formation_energy_eV_per_atom": -0.101, "energy_above_hull_meV_per_atom": 31, "cohesive_energy_eV_per_atom": 3.83, "band_gap_eV": 0.0, "states_at_fermi_level_per_eV_per_atom": 0.38, "unenhanced_sommerfeld_coefficient_mJ_per_K2_per_mol_of_atoms": 0.9, "density_g_per_cm3": 7.37, "volume_Å3_per_atom": 14.05, "magnetic_order": "none", "dimensions_of_bonding": 3, "is_polar": false, "nearest_neighbours_Å": {"Cu–Cu": 2.42, "Mg–Cu": 2.73, "Y–Cu": 2.89}, "neighbours": {"Y": "18 Cu at 2.89 to 3.19 Å", "Mg": "18 Cu (6 at 2.73 to 2.80 and 12 at 3.17 to 3.18 Å)", "Cu1": "8 Cu (4 at 2.42 and 4 at 2.44 Å) and 4 Mg at 3.18 Å [distorted icosahedron]", "Cu2": "8 Cu (4 at 2.47 and 4 at 2.53 Å) and 4 Y at 3.18 Å [icosahedron]", "Cu3": "9 Cu at 2.42 to 2.82 Å, 2 Mg at 2.80 Å and 1 Y at 2.91 Å", "Cu4": "9 Cu at 2.45 to 3.03 Å, 1 Mg at 2.73 Å and 2 Y at 2.89 Å", "Cu5": "8 Cu at 2.44 to 2.48 Å, 2 Mg at 3.17 Å and 2 Y at 3.19 Å [distorted icosahedron]"}, "lowest_mixture_of_other_formulas": [{"formula": "YMg2Cu9", "space_group": "P6_3/mmc", "share_of_atoms": 0.5, "formation_energy_eV_per_atom": -0.168, "structure_is_from": "the Materials Project"}, {"formula": "YCu5", "space_group": "P6/mmm", "share_of_atoms": 0.25, "formation_energy_eV_per_atom": -0.194, "structure_is_from": "the Materials Project"}, {"formula": "Cu", "share_of_atoms": 0.25}], "energy_above_that_mixture_meV_per_atom": 31}, "structure": {"cell": {"a": 4.041, "b": 4.912, "c": 8.493}, "sites": [["Y", "1a", 0, 0, 0], ["Mg", "1g", 0, 0.5, 0.5], ["Cu", "1d", 0.5, 0, 0.5], ["Cu", "1f", 0.5, 0.5, 0], ["Cu", "2q", 0, 0, 0.3424], ["Cu", "2r", 0, 0.5, 0.1786], ["Cu", "4v", 0.5, 0.2489, 0.2516]], "relaxed_in": "r²SCAN", "before_relaxation": {"source": "a calculated one from the Alexandria database", "space_group": "Pmmm", "cell": {"a": 4.08, "b": 4.972, "c": 8.616}, "sites": [["Y", "1a", 0, 0, 0], ["Mg", "1g", 0, 0.5, 0.5], ["Cu", "1d", 0.5, 0, 0.5], ["Cu", "1f", 0.5, 0.5, 0], ["Cu", "2q", 0, 0, 0.3426], ["Cu", "2r", 0, 0.5, 0.1787], ["Cu", "4v", 0.5, 0.2486, 0.2507]]}}, "notes_on_the_results": {"notes": ["The relaxed crystal is itself among the listed phases, one from Alexandria.", "No lower state came from starting with parallel spins."]}, "run_times": {"relaxation_and_ground_state": ["The learned potential PET-MAD, first guess at the structure, which DFT may not use (12 atoms): 15 s on 4 vCPUs (AMD EPYC).", "r²SCAN single point, 5 runs (12 atoms): from 15 s (180 k-points, light settings) to 33 s (504 k-points) on 4 vCPUs (AMD EPYC), summing to 1.9 min.", "r²SCAN relaxation (12 atoms, 252 k-points, 4 steps): 13 s on 16 vCPUs (AMD EPYC).", "r²SCAN single point with band energies (12 atoms, 252 k-points, bands at 236 k-points): 21 s on 16 vCPUs (AMD EPYC).", "Together these used 17 vCPU-minutes."]}}